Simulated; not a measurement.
{"material": "amorphous Si₅₇B₄₃ oxynitride with 16% N", "family": "silicate glasses and oxynitrides", "design": {"base": "B", "second": "Si", "second_percent": 57, "third": null, "third_percent": 0, "fourth": null, "fourth_percent": 0, "nitrogen": 16}, "nominal_atomic_percent": {"B": 16.21, "N": 9.97, "O": 52.34, "Si": 21.49}, "method": "One cell of this glass, which learned potentials quenched from the melt and DFT then relaxed. One cell's values scatter about the glass's. Springs kept the hot anions from pairing. So fast a quench leaves more disorder than a real glass has, and the composition may really crystallise or unmix. VASP then calculated the cells in r²SCAN+rVV10 at one k-point, without spin. A cell counts as relaxed if no force is over 0.15 eV/Å. A learned potential proposes how the ions follow a strain or a field, and directions in which it slides are pinned. That can leave one cell's modulus a fifth too high. The moduli are Voigt's averages, an upper bound. Neighbours are counted within 1.32 times the cation's usual distance to its three nearest anions, and their means are over the cations. The mean bond length averages each kind of bond's median. The formation energy is from the elements' crystals and molecules, whose runs had their own cutoff and k-meshes, with no correction. The electrons' responses are plain r²SCAN's. The spectrum is of independent electrons on a finer mesh, with the empty bands raised by HSE06's shift. Tauc's line is fitted where α is 30,000 to 200,000 per cm, and no gap is given where it ends well below the cells' lowest transitions. The index is at 633 nm, from ε∞ in a finite field, with that spectrum's dispersion.", "check_against_measurements": {"summary": "Against measurements on dense films and bulk glasses of oxides and oxynitrides, this method's mean error, and its root-mean-square error in a change, were: density 1% low and 5% (45 cases); Young's modulus 18% low and 21% (29 cases); index 1% high and 3% (34 cases); dielectric constant κ 3% low and 37% (76 cases); Tauc gap 13% low and 23% (31 cases, and 1 with no value). Over amorphous materials of all sorts, they were 1% high and 2% for 50 bond lengths, and 1% high and 13% for 53 coordination numbers. No formation energy or thermal conductivity was compared.", "properties": {"density": {"bar": "met", "least_change_taken_as_resolved": "12%"}, "Young's modulus": {"bar": "missed, with an error in a change of 21% (23% among films), against a bar of 11% and 64% for predicting no change", "least_change_taken_as_resolved": "26%"}, "refractive index": {"bar": "missed, with an error in a change of 4.1% among films, against a bar of 3.5% and 19% for predicting no change", "least_change_taken_as_resolved": "7%"}, "dielectric constant κ": {"bar": "missed, with an error in a change of 37% (45% among films), against a bar of 15% and 90% for predicting no change", "least_change_taken_as_resolved": "57%"}, "Tauc gap": {"bar": "missed, with an error in a change of 23%, against a bar of 9% and 39% for predicting no change", "least_change_taken_as_resolved": "26%"}, "mean bond length": {"bar": "missed, with an error in a change of 2.7% among films, against a bar of 2% and 22% for predicting no change", "least_change_taken_as_resolved": "4%"}, "mean coordination number": {"bar": "missed, with an error in a change of 13% (15% among films), against a bar of 10% and 69% for predicting no change", "least_change_taken_as_resolved": "17%"}}}, "caution": "Some of these results are doubtful; see the notes after them.", "atoms_in_the_cell": {"B": 16, "N": 10, "O": 51, "Si": 21}, "density_g_per_cm3": 2.204, "youngs_modulus_gpa": 65.428, "mean_coordination": 3.541, "mean_bond_length_angstrom": 1.55, "formation_energy_ev_per_atom": -2.429, "static_dielectric_constant": 4.111, "refractive_index": 1.547, "tauc_gap_ev": 6.346, "bulk_modulus_gpa": 36.775, "shear_modulus_gpa": 27.183, "electronic_dielectric_constant": 2.358, "hse06_gap_between_levels_at_gamma_ev": 4.691, "failures": [], "structure_from_the_learned_potential": {"cubic_cell_side_angstrom": 10.941, "positions_angstrom": {"B": [[9.224, 1.096, 6.643], [4.743, 5.363, 8.11], [9.219, 6.618, 8.545], [10.412, 10.094, 1.024], [0.214, 10.248, 6.225], [7.742, 10.138, 2.442], [1.824, 0.872, 5.272], [2.903, 9.909, 8.417], [7.107, 5.697, 7.716], [10.518, 6.216, 2.17], [9.484, 3.324, 0.335], [3.956, 7.649, 8.303], [5.031, 1.482, 2.665], [7.806, 5.015, 9.96], [1.126, 8.238, 1.321], [9.132, 1.172, 1.675]], "N": [[3.994, 4.628, 9.069], [10.749, 4.82, 2.002], [5.593, 0.953, 3.697], [8.179, 5.601, 8.664], [6.493, 5.307, 10.5], [7.386, 6.965, 4.22], [3.839, 9.005, 7.735], [4.515, 4.618, 0.878], [9.086, 2.638, 1.59], [1.433, 5.242, 7.985]], "O": [[9.443, 7.437, 9.652], [6.009, 4.867, 7.852], [0.672, 9.525, 1.306], [2.374, 7.979, 0.871], [9.578, 2.359, 6.289], [5.62, 7.19, 1.436], [10.799, 3.177, 10.905], [0.274, 4.383, 5.644], [0.397, 7.211, 1.84], [6.885, 5.089, 2.254], [10.606, 2.598, 3.849], [5.334, 8.252, 5.518], [5.351, 5.475, 5.063], [8.034, 0.893, 7.29], [4.42, 6.597, 7.556], [9.391, 9.344, 0.502], [8.05, 0.489, 2.141], [2.09, 3.332, 1.627], [3.885, 4.122, 3.393], [3.737, 7.4, 9.629], [10.254, 0.486, 1.274], [9.238, 6.677, 2.744], [2.993, 1.006, 4.611], [4.525, 1.906, 8.052], [4.714, 2.811, 5.488], [4.619, 9.28, 0.281], [2.419, 9.579, 9.668], [5.859, 2.765, 10.189], [4.389, 2.096, 1.727], [9.87, 8.007, 5.022], [8.608, 9.857, 8.963], [1.721, 4.942, 10.623], [8.681, 4.191, 10.616], [1.231, 10.586, 5.375], [1.24, 1.963, 5.855], [8.752, 4.38, 3.818], [7.094, 6.646, 6.747], [6.542, 9.557, 7.383], [10.003, 0.013, 6.364], [6.617, 9.576, 1.948], [1.087, 6.769, 5.805], [4.847, 0.008, 6.062], [2.497, 0.21, 7.951], [2.093, 2.755, 9.039], [0.327, 9.065, 6.907], [7.111, 8.423, 10.582], [9.841, 6.854, 7.372], [6.464, 0.382, 9.323], [8.574, 9.404, 3.277], [3.872, 0.975, 10.114], [2.903, 4.804, 5.703]], "Si": [[5.156, 4.229, 10.25], [6.147, 6.843, 5.438], [8.748, 7.946, 3.917], [10.79, 7.634, 6.333], [7.416, 10.641, 8.195], [5.294, 1.468, 9.438], [3.065, 1.522, 8.752], [9.798, 3.561, 2.844], [5.105, 9.462, 6.607], [3.276, 8.594, 10.627], [10.893, 2.841, 5.45], [8.64, 8.753, 10.14], [1.474, 5.262, 6.371], [7.917, 5.645, 3.311], [5.875, 5.632, 1.111], [3.666, 3.588, 1.907], [0.929, 4.097, 0.785], [4.216, 4.276, 4.968], [4.565, 1.227, 5.011], [5.999, 8.633, 0.807], [2.245, 4.444, 9.12]]}}, "structure_relaxed_by_dft": {"cubic_cell_side_angstrom": 10.9, "positions_angstrom": {"B": [[9.192, 1.051, 6.641], [4.712, 5.337, 8.06], [9.202, 6.587, 8.485], [10.405, 10.071, 1.05], [0.248, 10.19, 6.207], [7.688, 10.123, 2.426], [1.845, 0.853, 5.227], [2.846, 9.875, 8.37], [7.075, 5.675, 7.679], [10.519, 6.194, 2.208], [9.443, 3.355, 0.352], [3.896, 7.608, 8.243], [5.055, 1.451, 2.636], [7.78, 5.042, 9.927], [1.161, 8.228, 1.401], [9.096, 1.193, 1.663]], "N": [[3.967, 4.617, 9.03], [10.731, 4.799, 2.022], [5.613, 0.953, 3.685], [8.151, 5.592, 8.621], [6.459, 5.313, 10.46], [7.353, 6.96, 4.195], [3.775, 8.968, 7.681], [4.494, 4.576, 0.873], [9.039, 2.655, 1.597], [1.44, 5.348, 7.969]], "O": [[9.451, 7.401, 9.593], [5.984, 4.833, 7.827], [0.69, 9.511, 1.407], [2.387, 7.97, 0.894], [9.556, 2.315, 6.291], [5.571, 7.159, 1.458], [10.753, 3.166, 10.864], [0.274, 4.347, 5.672], [0.452, 7.196, 1.946], [6.865, 5.058, 2.248], [10.558, 2.568, 3.852], [5.282, 8.229, 5.465], [5.332, 5.451, 5.01], [7.978, 0.844, 7.245], [4.392, 6.569, 7.494], [9.418, 9.294, 0.498], [8.008, 0.505, 2.113], [2.084, 3.263, 1.596], [3.842, 4.072, 3.382], [3.668, 7.356, 9.568], [10.216, 0.507, 1.261], [9.209, 6.659, 2.731], [3.018, 0.992, 4.568], [4.473, 1.909, 7.997], [4.736, 2.797, 5.468], [4.623, 9.235, 0.208], [2.371, 9.546, 9.626], [5.856, 2.755, 10.124], [4.377, 2.049, 1.711], [9.856, 8.03, 4.985], [8.56, 9.815, 8.95], [1.708, 4.947, 10.602], [8.677, 4.276, 10.625], [1.226, 10.535, 5.309], [1.271, 1.945, 5.83], [8.73, 4.38, 3.848], [7.043, 6.63, 6.716], [6.495, 9.463, 7.369], [9.99, 10.87, 6.411], [6.562, 9.56, 1.931], [1.086, 6.726, 5.702], [4.848, 0.014, 6.056], [2.437, 0.223, 7.908], [2.04, 2.791, 8.961], [0.402, 9.005, 6.886], [7.132, 8.337, 10.588], [9.796, 6.828, 7.296], [6.386, 0.353, 9.277], [8.53, 9.387, 3.253], [3.804, 1.014, 10.073], [2.898, 4.75, 5.708]], "Si": [[5.143, 4.22, 10.195], [6.106, 6.827, 5.403], [8.719, 7.936, 3.898], [10.776, 7.602, 6.284], [7.358, 10.566, 8.17], [5.241, 1.469, 9.388], [3.005, 1.543, 8.696], [9.754, 3.551, 2.859], [5.057, 9.414, 6.582], [3.248, 8.561, 10.57], [10.864, 2.807, 5.451], [8.646, 8.7, 10.114], [1.476, 5.255, 6.353], [7.885, 5.627, 3.311], [5.838, 5.603, 1.115], [3.652, 3.539, 1.893], [0.929, 4.07, 0.789], [4.205, 4.245, 4.946], [4.589, 1.217, 4.988], [5.975, 8.586, 0.8], [2.217, 4.482, 9.081]]}}, "notes_on_the_results": {"known_limit": "Over the 6 cells of amorphous Si₅₇B₄₃ oxynitride with 16% N, 7 of the 96 B atoms have only two neighbours. The learned potential's fast quench often leaves such atoms, so boron's coordination here, and the properties that depend on it, needn't be a real glass's."}, "run_times": ["melt and quench on the learned potential PET-MAD-S 1.6 (with VASP's single points, to correct its pressure), 6 runs (98 to 101 atoms): 5,871 to 7,536 s each on 4 vCPUs (AMD EPYC).", "r²SCAN+rVV10 relaxation in VASP, 6 runs (98 to 101 atoms): 303 to 777 s each on 16 vCPUs (AMD EPYC).", "r²SCAN response to a field in VASP, 4 runs (98 to 101 atoms): 1,172 to 1,448 s each on 16 vCPUs (AMD EPYC).", "r²SCAN response to a field in VASP (again, by damped steps, as the Born charges had missed their sum rule), 2 runs (98 to 101 atoms): 1,072 to 2,133 s each on 16 vCPUs (AMD EPYC, Intel Xeon).", "r²SCAN+rVV10 force constants in VASP, 4 runs (98 to 101 atoms): 338 to 686 s each on 16 vCPUs (AMD EPYC, Intel Xeon).", "r²SCAN+rVV10 elastic constants in VASP, 6 runs (98 to 101 atoms): 614 to 1,091 s each on 16 vCPUs (AMD EPYC, Intel Xeon).", "HSE06 levels in VASP, 4 runs (98 to 101 atoms): 82 to 120 s each on 16 vCPUs (AMD EPYC, Intel Xeon).", "r²SCAN optical spectrum in VASP, 4 runs (98 to 101 atoms): 411 to 725 s each on 16 vCPUs (AMD EPYC)."]}